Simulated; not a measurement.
{"formula": "La2Mn2Si2C", "space_group": "C2/m", "property": "altermagnetism and spin splitting", "method": {"name": "r²SCAN", "program": "dft", "known_error": "Its classing of a given order agreed with a second analysis for all 137 antiferromagnets in our tests, so it is as sure as the calculated order and structure."}, "notes": ["In the calculated order, spins are opposed in all of the Mn–Mn pairs at 3.01 Å and in none at 3.74 Å. The real crystal's pattern can be another.", "The remaining notes are on the crystal's structure and ground state.", "r²SCAN can give a metal moments that are too large, or that the real one lacks, and can choose the wrong order."], "structure": {"cell": {"a": 11.257, "b": 4.09, "c": 7.233, "beta": 126.89}, "sites": [["La", "4i", 0.4393, 0, 0.6982], ["Mn", "4i", 0.1923, 0, 0.081], ["Si", "4i", 0.171, 0, 0.724], ["C", "2a", 0, 0, 0]], "relaxed_in": "r²SCAN", "starting_structure": "a calculated one, made by putting other elements into a structure from the Materials Project or the Crystallography Open Database and relaxing it with the learned potential PET-OMat"}, "values": {"is_altermagnet": false, "largest_spin_moment_within_a_sphere_μB": 2.44}, "ground_state": {"method": "r²SCAN", "program": "dft", "energy_above_hull_meV_per_atom": 30, "magnetic_order": "antiferromagnetic"}, "notes_on_the_results": {"notes": ["It isn't an altermagnet, since a translation takes one spin's atoms to the other's, which makes the two spins' bands the same at every k-point. None of the orders that were searched is one."]}}